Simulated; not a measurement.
{"formula": "Ba3Bi2Te2S4", "space_group": "R-3m", "property": "orbital make-up of the electronic states", "method": {"name": "r²SCAN+rVV10, with Löwdin's projections of the states", "program": "our DFT code", "known_error": "In our tests on 61 crystals, our DFT code and VASP agreed within 0.05 eV on a centre and 1 point on a share nine times in ten, but another choice of orbitals often changes a share by 10 to 60% of itself, and typically moves a centre by 0.1 eV, or by 0.3 for an early metal's d and 0.7 for a metal's p."}, "notes": ["Our DFT code projects the states on free atoms' orbitals, made orthogonal by Löwdin's method, and our own script averages over energy, so counts and shares are approximate.", "A shell's centre is the mean energy of the middle 80% of its filled states, over all its element's atoms, and its marks are the means around their 10% and 90% points. Its count includes its share of the bonds, so a formally empty shell has one too.", "Energies are from the valence-band top, and states are counted down to −17 eV. A shell may have gaps between its marks, so its centre is a mean and needn't be a level. Weight in a distant band can pull a mark far out, and the centre too.", "The shares of the highest filled and the lowest empty state are means over any states that are degenerate with them. Those within 0.3 eV can differ, since a flatter band nearby can outweigh that state.", "The rest of the states lies in shells that aren't named, such as most elements' outer s, or in no orbital, as between the atoms. Most metals' empty p shells aren't projected on, so their neighbours' counts and shares take in part of that weight.", "The empty d shell of Ba is projected on for the shares, and not for the counts.", "The d shell of Ba is wide enough to take in part of the neighbours' states, so its weight in the filled states can be too high.", "These states are calculated without spin–orbit coupling, which would split Ba 5p, Bi 6p and Te 5p, and could mix or swap the make-up of the band edges.", "The remaining notes are on the crystal's structure and ground state.", "The ground state's two gaps alone don't show whether spin–orbit coupling has inverted the bands.", "Without spin–orbit coupling, the gap in r²SCAN+rVV10 of a compound of Pb, Bi or Po can be far wider than the real one, as it is in PbTe and Bi₂Te₃.", "With spin–orbit coupling a gap in r²SCAN+rVV10 is usually too narrow, unless the bands are inverted, so it needn't be nearer the real one than the gap without."], "values": {"filled_shells": {"Ba 5p": {"electrons_per_atom": 6.0, "centre_eV": -12.63, "lower_mark_eV": -13.4, "upper_mark_eV": -11.4}, "Bi 6s": {"electrons_per_atom": 2.0, "centre_eV": -10.46, "lower_mark_eV": -12.6, "upper_mark_eV": -4.6}, "Bi 6p": {"electrons_per_atom": 2.5, "centre_eV": null, "lower_mark_eV": null, "upper_mark_eV": -1.3}, "Te 5s": {"electrons_per_atom": 1.9, "centre_eV": -10.37, "lower_mark_eV": -12.1, "upper_mark_eV": -7.4}, "Te 5p": {"electrons_per_atom": 4.3, "centre_eV": -1.88, "lower_mark_eV": -4.4, "upper_mark_eV": -0.7}, "S 3p": {"electrons_per_atom": 5.3, "centre_eV": -2.03, "lower_mark_eV": -3.4, "upper_mark_eV": -1.1}}, "shares_within_0.3_eV_of_the_valence_band_top_percent": {"Te 5p": 59, "Bi 6p": 18, "S 3p": 9, "Bi 6s": 6, "Te 5s": 4, "Ba 5d": 1, "the rest": 3}, "shares_within_0.3_eV_of_the_conduction_band_bottom_percent": {"Bi 6p": 63, "Te 5s": 8, "Te 5p": 8, "S 3p": 5, "Ba 5d": 2, "Bi 6s": 1, "the rest": 13}, "shares_of_the_highest_filled_state_percent": {"Te 5p": 58, "Bi 6p": 23, "Bi 6s": 5, "Te 5s": 5, "S 3p": 4, "the rest": 5}, "shares_of_the_lowest_empty_state_percent": {"Bi 6p": 66, "Te 5s": 9, "Te 5p": 4, "S 3p": 4, "Bi 6s": 1, "the rest": 17}}, "structure": {"cell": {"a": 4.408, "c": 63.337}, "sites": [["Ba", "3a", 0, 0, 0], ["Ba", "6c", 0, 0, 0.2737], ["Bi", "6c", 0, 0, 0.4491], ["Te", "6c", 0, 0, 0.1907], ["S", "6c", 0, 0, 0.0885], ["S", "6c", 0, 0, 0.3631]], "relaxed_in": "r²SCAN+rVV10", "starting_structure": "a calculated one, made by putting other elements into a structure from the Materials Project or the Crystallography Open Database and relaxing it with the learned potential PET-OMat"}, "ground_state": {"method": "r²SCAN+rVV10", "program": "our DFT code", "energy_above_hull_meV_per_atom": 29, "magnetic_order": "none"}, "notes_on_the_results": {"notes": ["Part of Bi 6p lies far down, among the s bands, which pull its lower mark down to −9.0 eV, and can pull its centre too, which comes out at −3.39 eV, so neither is given as a value.", "The highest energy at which Ba 5p holds most of the states is −12.36 eV, with no empty range between that and the next filled states."]}, "run_times": {"this_property": ["Our DFT code, r²SCAN+rVV10 single point with density of states, 2 runs (11 atoms, 8×8×8 k-mesh, 15×15×15 k-mesh for the density of states): 62 to 65 s each on 16 vCPUs (AMD EPYC).", "Of these, the runs added for the analysis of the shells (methods run: r²SCAN+rVV10) used 17 vCPU-minutes.", "Of these, the runs added for the analysis of the band edges (methods run: r²SCAN+rVV10) used 17 vCPU-minutes.", "A calculation may also rest on runs that weren't added for it."]}}